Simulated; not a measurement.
{"formula": "RuO2", "space_group": "Pa-3", "property": "relaxed structure and ground state", "method": {"name": "B3LYP", "program": "dft", "in_general": "The crystal is relaxed with density functional theory in a plane-wave PAW code, using B3LYP, a hybrid functional that was fitted to molecules, with a fifth of exact exchange, with spin. DFT starts from a learned potential's guess (PET-MAD or PET-OMat) where that lies near the starting structure, and from the starting structure too where the guess goes far. A few collinear magnetic orders are tried wherever a moment survives, and the relaxation keeps the starting symmetry unless such an order lowers it. All this is at 0 K, for perfectly ordered crystals, without zero-point energy, spin–orbit coupling, a Hubbard U or long-range dispersion forces. Here r²SCAN relaxes each crystal first and searches its magnetic orders. B3LYP then relaxes it again on a coarser k-mesh, and its energy is corrected to the usual mesh by the change that r²SCAN shows between the two. In HSE06, where we tested it, that leaves an error of about 2 meV per atom in an insulator, and up to 20 in a metal. Where both functionals give a crystal no moments and a gap of over 0.15 eV, and r²SCAN shows that the coarser mesh displaces its structure, that is corrected in the same way."}, "caution": "Some of these results are doubtful; see the notes after them.", "structure": {"cell": {"a": 4.902}, "sites": [["Ru", "4a", 0, 0, 0], ["O", "8c", 0.3489, 0.3489, 0.3489]], "relaxed_in": "B3LYP", "starting_structure": "a calculated one from the Materials Project", "before_relaxation": {"space_group": "Pa-3", "cell": {"a": 4.842}, "sites": [["Ru", "4a", 0, 0, 0], ["O", "8c", 0.3509, 0.3509, 0.3509]]}}, "values": {"volume_Å3_per_atom": 9.82, "density_g_per_cm3": 7.5, "formation_energy_eV_per_atom": -1.084, "band_gap_eV": 1.09, "least_direct_gap_eV": 1.57, "magnetic_order": "antiferromagnetic", "net_spin_moment_μB_per_formula_unit": 0.0, "largest_atomic_spin_moment_μB": 1.04}, "notes_on_the_results": {"notes": ["Relaxed RuO₂: space group Pa-3, 12 atoms in the primitive cell, 9.82 Å³ per atom, 7.50 g/cm³", "Neighbours: Ru has 6 O at 2.01 Å [RuO₆ octahedron, angles 82 to 98°]. O has 3 Ru at 2.01 Å. The shortest Ru–Ru distance is 3.47 Å.", "Formation energy: −1.084 eV per atom, from hcp Ru (space group P6_3/mmc) and O₂ molecules.", "Magnetism: antiferromagnetic, with no net moment. Spins are opposed in 2/3 of the Ru–Ru pairs at 3.47 Å and in none at 4.90 Å. The spins form alternating (100) layers, 2.5 Å apart. The moments within atomic spheres, whose radii are about 0.4 of each atom's shortest bond and so grow with it, are Ru ±1.04 μB. This order is the lowest that a search in r²SCAN found from eight collinear starts. B3LYP didn't give both parallel and opposed spins in states that can be compared, so no energy between orders is given. In r²SCAN itself, the best order with opposed spins lies 5.9 meV per Ru below parallel spins.", "This order strains the crystal by up to 0.4% and shifts atoms by up to 0.02 Å, which is averaged out in the structure above. Before that averaging, Ru has 6 O (2 at 1.99, 2 at 2.00 and 2 at 2.03 Å).", "B3LYP began from r²SCAN's result, and ran on a coarser k-mesh. r²SCAN makes this crystal a metal, unlike B3LYP, so it can't correct the energy for that mesh, which may leave it off by a few meV per atom.", "r²SCAN had relaxed the crystal to 9.49 Å³ per atom.", "Band gap (B3LYP): 1.09 eV, indirect, from a point near k = (0.5, 0.25, 0) to Γ. The least direct gap is 1.57 eV, at a point near k = (0.34, 0, 0.1). Here k is in the reciprocal axes of the conventional cell. On this structure r²SCAN has no gap."]}, "run_times": {"this_calculation": ["r²SCAN single point, 10 runs (12 atoms): from 3 s (256 k-points, light settings) to 54 s (5×5×5 k-mesh, spin-polarised) on 4 vCPUs, summing to 4.1 min.", "r²SCAN single point, 10 runs (spin-polarised): from 14 s (12 atoms, 250 k-points, light settings) to 73 s (12 atoms, 700 k-points) on 16 vCPUs, summing to 7.4 min.", "r²SCAN relaxation, 2 runs (12 atoms, 432 k-points): 9 s (3 steps) and 2.6 min (spin-polarised, 5 steps) on 16 vCPUs (AMD EPYC).", "r²SCAN+U single point, 19 runs: from 4 s (12 atoms, 5×5×5 k-mesh, light settings) to 2.3 min (12 atoms, 5×5×5 k-mesh, spin-polarised) on 4 vCPUs, summing to 12 min.", "r²SCAN+U single point, 2 runs (spin-polarised): 23 s (12 atoms, 432 k-points) and 35 s (24 atoms, 54 k-points, light settings) on 16 vCPUs (AMD EPYC).", "r²SCAN+U search for the lowest filling of the orbitals, 2 runs (12 atoms, 3×3×3 k-mesh, spin-polarised, light settings): 10 s to 2.0 min each on 4 vCPUs (Intel Xeon).", "B3LYP single point, 11 runs (12 atoms): from 22 s (5×5×5 k-mesh) to 16 min (5×5×5 k-mesh, spin-polarised) on 16 vCPUs, summing to 80 min.", "PBEsol+U single point, 10 runs (12 atoms, 3×3×3 k-mesh, spin-polarised): 6 to 22 s each on 4 vCPUs, summing to 84 s.", "PBEsol+U search for the lowest filling of the orbitals, 2 runs (12 atoms, 3×3×3 k-mesh, spin-polarised, light settings): 19 to 32 s each on 4 vCPUs.", "B3LYP relaxation, 2 runs (12 atoms, 5×5×5 k-mesh, spin-polarised): 19 min (6 steps) and 20 min (7 steps) on 16 vCPUs.", "r²SCAN single point with band energies (12 atoms, 686 k-points, bands at 534 k-points, spin-polarised): 50 s on 16 vCPUs (AMD EPYC).", "B3LYP single point with band energies (12 atoms, 128 k-points, bands at 6 k-points, spin-polarised): 9.3 min on 16 vCPUs (AMD EPYC).", "Together these used 39 vCPU-hours."]}}